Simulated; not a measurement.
{"formula": "BiCuOSe", "space_group": "P4/nmm", "property": "point defect", "of": {"defect": "interstitial H"}, "method": {"name": "HSE06 supercell at one k-point, with the atoms held where r²SCAN left them after a search in PBEsol, and corrected for its size", "program": "VASP 6.6.1, with our DFT code for the band gap and the permittivities, our DFT code for the step to the valence-band top, and pydefect 0.10.1 for the correction", "known_error": "Hydrogen's levels were 0.09 eV from measured ones on average in eight semiconductors. Any check of this hybrid's levels against measurement, here or in the notes, used r²SCAN's step from the supercell's highest filled level to the valence-band top. None was repeated with the hybrid's own step, which is used here. That step is calculated in our DFT code, and is taken to be the same in VASP."}, "notes": ["Charges from +1 to −1 were calculated, in a supercell of 64 atoms whose images lie 11.1 Å apart. There, at one mean-value k-point, away from Γ, VASP relaxed twelve defect structures with PBEsol, and then, with r²SCAN, the best at each charge that the defect held. A relaxation stops, often at its first step in the second functional, once it is predicted to gain under 4 meV more in the first or 8 meV in the second, and that gain is counted. One that runs out of steps may have up to 50 meV left. The size correction (after Kumagai and Oba) uses a static permittivity of 40 to 136 by axis.", "Only its likeliest places were calculated, so a lower one may have been missed. Only the nearest neighbours are listed, so longer bonds may be left out.", "The remaining notes are on the crystal's structure and ground state.", "The ground state's two gaps alone don't show whether spin–orbit coupling has inverted the bands.", "r²SCAN puts Cu's and Ag's filled d levels too high, so such a compound's gap is typically 0.6 to 1.1 eV too narrow, and can close.", "With spin–orbit coupling a gap in r²SCAN is usually too narrow, unless the bands are inverted, so it needn't be nearer the real one than the gap without."], "caution": "Some of these results are doubtful; see the notes after them.", "values": {"host_band_gap_eV": 1.13, "stable_charges": [1, -1], "further_charges_may_be_stable": true, "transition_levels": [{"charges": "+1/-1", "above_valence_band_eV": 1.07, "below_conduction_band_eV": 0.06}]}, "structure": {"origin_choice": 2, "cell": {"a": 3.916, "c": 9.035}, "sites": [["Bi", "2c", 0.25, 0.25, 0.3612], ["Cu", "2a", 0.75, 0.25, 0], ["O", "2b", 0.75, 0.25, 0.5], ["Se", "2c", 0.25, 0.25, 0.8276]], "relaxed_in": "r²SCAN", "starting_structure": "a calculated one from the Materials Project"}, "ground_state": {"method": "r²SCAN", "program": "our DFT code", "energy_above_hull_meV_per_atom": 0, "magnetic_order": "none"}, "notes_on_the_results": {"notes": ["VASP then ran HSE06 on three of the defect's structures and on the perfect cell, with the atoms held. Those are the states that were stable in r²SCAN or might become so, and the hybrid hasn't tested any other charge. The valence-band top is the perfect cell's highest level, moved by HSE06's own step from its k-point to the true top, and the gap of 1.1 eV is HSE06's by our DFT code. These values leave out spin–orbit coupling, which narrows the ground state's gap by 0.35 eV. The step from the perfect cell's highest filled level to the valence-band top is 0.16 eV, by two HSE06 runs in our DFT code on r²SCAN's structures: the perfect supercell at its one k-point, and the crystal's own cell on a k-mesh. Having only one k-point shifts that level, usually downwards through the exact exchange, and counting the step from it cancels that error.", "As the Fermi level rises through the gap, the defect's charge goes from +1 to −1. (+1/−1) lies 1.07 eV above the valence-band top and 0.06 eV below the conduction-band bottom. It takes more than one electron at once, but there the charge 0 lies 0.06 eV higher by a hydrogen-like estimate, so near that a negative U isn't shown.", "Counting from the valence-band top, the study from r²SCAN's energies, in the same gap, has (+1/−1) at 1.04 eV.", "At a charge of +1, it has 1 O at 0.99 Å. At a charge of −1, it has 2 Cu at 1.65 Å.", "The level (+1/−1) lies so near the conduction-band bottom that the charge −1 may not be stable."]}, "run_times": {"this_property": ["Our DFT code, r²SCAN single point (8 atoms, 64 k-points): 7 s on 4 vCPUs (Intel Xeon).", "Our DFT code, r²SCAN single point (8 atoms, 256 k-points): 6 s on 4 vCPUs (Intel Xeon).", "Our DFT code, HSE06 single point with band energies (8 atoms, 147 k-points, bands at 6 k-points): 1.7 min on 16 vCPUs (Intel Xeon).", "Our DFT code, r²SCAN single point with band energies (8 atoms, 128 k-points, bands at 4 k-points): 8 s on 4 vCPUs (Intel Xeon).", "Our DFT code, r²SCAN DFPT Γ-point phonons, permittivity and Born charges with their ground state (8 atoms, 256 k-points, 1,014-point k-mesh for the density and further k-points of its own for the field's response): 2.1 min on 4 vCPUs (AMD EPYC 9R45).", "Our DFT code, r²SCAN DFPT Γ-point phonons with their ground state (8 atoms, 1,152 k-points): 6 s on one H100 GPU.", "pydefect, finite-size charge corrections, 14 runs: 2 to 3 s each on 4 vCPUs (AMD EPYC), summing to 29 s.", "Our DFT code, HSE06 single point of the perfect supercell for the step to the valence-band top (64 atoms, 1 k-point): 59 s on 16 vCPUs (Intel Xeon).", "Our DFT code, HSE06 single point with band edges for the step to the valence-band top (8 atoms, 147 k-points): 27 s on 16 vCPUs (Intel Xeon).", "Its runs, timed or not, include those on the perfect crystal, and the semilocal search for the defect's structures."]}}